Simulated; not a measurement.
{"formula": "SnF4", "space_group": "I4_1/amd", "property": "band gap under pressure", "method": {"name": "r²SCAN, from cells of slightly less and more volume with the shape and atoms relaxed, at 0 K", "program": "dft", "known_error": "In our tests of r²SCAN on nine mostly stiff crystals without moments, the gap's dE/d ln V was on average 1.0 eV from the measured one and its dE/dP 7 meV per GPa, though a soft crystal's error per GPa can be many times that."}, "notes": ["The slopes leave out spin–orbit coupling, which can change them.", "The remaining notes are on the crystal's structure and ground state.", "The gap of a halide in r²SCAN is typically 25 to 35% too narrow, by our tests."], "values": {"gap_slope_with_pressure_meV_per_GPa": 37.0, "gap_slope_with_log_volume_eV": -2.45, "least_direct_gap_slope_with_log_volume_eV": -2.45, "hydrostatic_bulk_modulus_GPa": 66.2}, "structure": {"origin_choice": 2, "cell": {"a": 6.36, "c": 5.83}, "sites": [["Sn", "4a", 0, 0.75, 0.125], ["F", "16h", 0, 0.0574, 0.1915]], "relaxed_in": "r²SCAN", "starting_structure": "a calculated one from the Open Quantum Materials Database"}, "ground_state": {"method": "r²SCAN", "program": "dft", "energy_above_hull_meV_per_atom": 7, "band_gap_eV": 4.38, "band_gap_with_spin_orbit_eV": 4.39, "magnetic_order": "none"}, "notes_on_the_results": {"notes": ["With 2% less and more volume (steps of 0.02 in ln V), and the shape and atoms relaxed, the pressure changes by +1.43 and −1.22 GPa, which is a bulk modulus of 66.2 GPa. Each 1% of volume changes a by 0.10% and c by 0.81%.", "The r²SCAN gap changes by +49 meV when squeezed and by −48 meV when stretched, so dE/d ln V is −2.45 eV and dE/dP is 37.0 meV per GPa.", "The gap stays direct, so the least direct gap has nearly the same slope.", "The remaining notes are on the crystal's structure and ground state.", "The crystal lies 7 meV per atom above another structure of this formula, a measured one (COD 1528582) in space group I4/mmm."]}, "run_times": {"this_property": ["r²SCAN relaxation in a fixed cell, 5 runs (10 atoms, 7×7×7 k-mesh): from 11 s (1 step) to 16 s (4 steps) on 4 vCPUs (AMD EPYC), summing to 72 s.", "r²SCAN single point with band energies, 3 runs (10 atoms, 72 k-points, bands at 36 k-points): 6 to 8 s each on 4 vCPUs (AMD EPYC), summing to 21 s.", "Together these used 6.2 vCPU-minutes."]}}